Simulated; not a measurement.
{"formula": "La5Ir2Sn", "space_group": "I4/mcm", "property": "Mössbauer parameters", "of": {"nucleus": "193Ir"}, "method": {"name": "r²SCAN", "program": "dft", "known_error": "These runs use the DFT code's usual PAW data, as the ground state did."}, "notes": ["The hyperfine field rests on the calculated magnetic order, leaves out its orbital and dipolar parts, which can be as large, and isn't given as a value. It has hardly been tested at this nucleus, and may be several times off.", "Spin–orbit coupling is left out, which can move the gradients at and beside Ir and Sn. In our tests it moved some heavy elements' by next to nothing, and Bi's in Bi₂Se₃ by over half.", "The gradients are those of the magnetic state, whose order, uneven filling of the orbitals or slight distortion can give a site a gradient or an asymmetry that the structure's symmetry forbids.", "Where the asymmetry is near 1, the signs and Vzz's axis say little."], "caution": "The crystal's structure or ground state is in some doubt; see the notes after the results.", "values": {"sites": {"Ir": {"isomer_shift_mm_per_s": 2.62, "quadrupole_splitting_mm_per_s": -1.25, "Vzz_1e21_V_per_m2": -7.3, "asymmetry": 0.83, "Vzz_axis": "at right angles to c (towards a neighbouring Ir)", "contact_hyperfine_field_T": null}}}, "structure": {"cell": {"a": 8.134, "c": 14.198}, "sites": [["La", "4c", 0, 0, 0], ["La", "16l", 0.1605, 0.6605, 0.1322], ["Ir", "8h", 0.3586, 0.8586, 0], ["Sn", "4a", 0, 0, 0.25]], "relaxed_in": "r²SCAN", "starting_structure": "a calculated one from the Alexandria database"}, "ground_state": {"method": "r²SCAN", "program": "dft", "energy_above_hull_meV_per_atom": 6, "magnetic_order": "ferromagnetic", "kind_of_order_is_decided_in_this_method": false}, "notes_on_the_results": {"notes": ["The parameters are for atoms at rest. Velocities are for the γ ray of 73 keV. The splitting has the sign of eQVzz, for the ground level's tabulated quadrupole moment Q of +751 mb (Stone, IAEA, INDC(NDS)-0833, 2021).", "At Ir the calculation gives a contact hyperfine field of −1.2 T, counted as positive along the crystal's net spin moment.", "By Löwdin's projections in the DFT code, Ir's d orbitals hold 8.06 electrons, and dxy + dx²−y² − (dxz + dyz)/2 − dz² is +0.06, with z along the axis of Vzz. These counts move charge from anions to cations, so they compare only between sites with like neighbours, and to about 0.03 electron. A positive imbalance makes Vzz more positive, but uneven p orbitals, which aren't counted, often outweigh it.", "The isomer shift is against Ir metal, from the density at the nucleus by a straight line that is fitted to the measured shifts of 7 sites. So few sites make the known error itself unsure, and five of them are complex ions, which we calculated in salts of our own choice.", "The remaining notes are on the crystal's structure and ground state.", "DFT often gives a metal weak moments that the real one lacks, so this one's may not be real."]}, "run_times": {"this_property": ["r²SCAN single point with electric field gradients (16 atoms, 432 k-points, spin-polarised): 2.7 min on 16 vCPUs (AMD EPYC).", "r²SCAN single point with electric field gradients on a coarser k-mesh as a check (16 atoms, 200 k-points, spin-polarised): 5.7 min on 4 vCPUs (Intel Xeon).", "r²SCAN single point (16 atoms, 200 k-points, spin-polarised): 30 s on 16 vCPUs (AMD EPYC).", "Together these used 75 vCPU-minutes."]}}